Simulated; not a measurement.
{"formula": "Th4Pt3Au", "space_group": "Imm2", "property": "electric field gradients and quadrupole couplings", "method": {"name": "r²SCAN", "program": "dft", "known_error": "These runs use's own PAW data, which differ from the ground state's."}, "notes": ["The gradients are for atoms at rest. Vzz is the tensor's principal value of largest size. A coupling is the size of eQVzz/h, for the isotope's tabulated quadrupole moment Q (Stone, IAEA, INDC(NDS)-0833, 2021). A site's number counts its element's sites in the structure's order.", "Spin–orbit coupling is left out, which can move the gradients at and beside Th, Pt and Au. In our tests it moved some heavy elements' by next to nothing, and Bi's in Bi₂Se₃ by over half."], "caution": "Some of these results are doubtful; see the notes after them.", "values": {"sites": {"Th1": {"Vzz_1e21_V_per_m2": -5.99, "asymmetry": 0.34, "isotope": "229Th", "quadrupole_coupling_size_MHz": 450, "highest_NQR_line_MHz": 132}, "Th2": {"Vzz_1e21_V_per_m2": 7.18, "asymmetry": 0.71, "isotope": "229Th", "quadrupole_coupling_size_MHz": 540, "highest_NQR_line_MHz": 150}, "Th3": {"Vzz_1e21_V_per_m2": -6.46, "asymmetry": 0.01, "isotope": "229Th", "quadrupole_coupling_size_MHz": 486, "highest_NQR_line_MHz": 146}, "Pt1": {"Vzz_1e21_V_per_m2": 17.5, "asymmetry": 0.95}, "Pt2": {"Vzz_1e21_V_per_m2": 17.6, "asymmetry": 0.8}, "Au": {"Vzz_1e21_V_per_m2": 15.1, "asymmetry": 0.43, "Vzz_axis": "along a", "isotope": "197Au", "quadrupole_coupling_size_MHz": 200, "highest_NQR_line_MHz": 103}}}, "structure": {"cell": {"a": 3.983, "b": 8.979, "c": 11.267}, "sites": [["Th", "2a", 0, 0, 0], ["Th", "2b", 0, 0.5, 0.0026], ["Th", "4d", 0, 0.2601, 0.2734], ["Pt", "2a", 0, 0, 0.7308], ["Pt", "4d", 0, 0.25, 0.538], ["Au", "2b", 0, 0.5, 0.7257]], "relaxed_in": "r²SCAN", "starting_structure": "a guess, made by putting other elements into another crystal's structure, and relaxing or resizing it with learned potentials"}, "ground_state": {"method": "r²SCAN", "program": "dft", "energy_above_hull_meV_per_atom": 0, "magnetic_order": "none"}, "notes_on_the_results": {"notes": ["By Löwdin's projections in the DFT code, Au's d orbitals hold 9.45 electrons, and dxy + dx²−y² − (dxz + dyz)/2 − dz² is −0.01, with z along the axis of Vzz. These counts move charge from anions to cations, so they compare only between sites with like neighbours, and to about 0.03 electron. A positive imbalance makes Vzz more positive, but uneven p orbitals, which aren't counted, often outweigh it.", "The gradient at Pt1 and Pt2 is what is left of large parts that cancel.", "The gradient at Au is less sure than the known error says. Those of linear gold(I) were 11 to 38% too small, and those of square-planar gold(III) up to 1.9 mm/s off, most of all where the measured one is near zero.", "At Th1, Th2, Th3, Pt1 and Pt2, a coarser mesh of k-points may change the gradient by up to a quarter, or by 0.04 × 10²¹ V/m² where it is small.", "We haven't compared a gradient at Th1, Th2, Th3, Pt1 and Pt2 with measurement, so the known error doesn't cover it.", "Where the asymmetry is near 1, Vzz's sign and axis say little."]}, "run_times": {"this_property": ["r²SCAN single point with electric field gradients (8 atoms, 2,160 k-points): 1.7 min on 16 vCPUs (Intel Xeon).", "r²SCAN single point with electric field gradients on a coarser k-mesh as a check (8 atoms, 1,029 k-points): 75 s on 4 vCPUs (Intel Xeon).", "r²SCAN single point (8 atoms, 432 k-points): 30 s on 4 vCPUs (AMD EPYC).", "Together these used 35 vCPU-minutes."]}}